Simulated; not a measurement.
{"formula": "Na2Zn2(C2O4)3·2H2O", "space_group": "P2_1/c", "property": "spin–orbit splittings at the band edges", "method": {"name": "r²SCAN with spin–orbit coupling", "program": "dft", "known_error": "In our tests on 11 semiconductors with no atom heavier than tellurium, r²SCAN's split-off energies were typically 5% under the measured ones (in Carrier and Wei, arXiv:cond-mat/0403409), while its gaps are usually too narrow, and its spin splittings have had only one test against measurement (Sakano et al., arXiv:1205.3005)."}, "notes": ["The bands, and so the gap, were made self-consistent with spin–orbit coupling, with no atom moved.", "The crystal has an inversion, which with time reversal keeps every level twofold, so no band's spins are split.", "Coordinates of k are in the reciprocal axes of the conventional cell.", "The remaining notes are on the crystal's structure and ground state.", "The gap in r²SCAN+rVV10 is typically 20 to 30% too narrow, by our tests."], "values": {"r²SCAN_gap_without_the_coupling_eV": 3.81, "r²SCAN_gap_with_the_coupling_eV": 3.81, "valence_top_at": "near k = (0, 0, 0.42)", "conduction_bottom_at": "near k = (0.12, 0.08, 0.21)", "valence_spin_splitting_meV": 0, "valence_spin_splitting_coefficient_α_eV_Å": 0, "conduction_spin_splitting_meV": 0, "conduction_spin_splitting_coefficient_α_eV_Å": 0}, "structure": {"cell": {"a": 5.868, "b": 15.463, "c": 6.774, "beta": 99.73}, "sites": [["Na", "4e", 0.0292, 0.1852, 0.1883], ["Zn", "4e", 0.2339, 0.0993, 0.789], ["H", "4e", 0.3295, 0.0257, 0.1425], ["H", "4e", 0.4551, 0.1185, 0.1523], ["C", "4e", 0.0063, 0.5374, 0.0761], ["C", "4e", 0.2953, 0.6506, 0.7121], ["C", "4e", 0.4471, 0.7332, 0.7444], ["O", "4e", 0.0813, 0.6626, 0.6694], ["O", "4e", 0.0982, 0.1057, 0.4837], ["O", "4e", 0.1187, 0.5251, 0.2486], ["O", "4e", 0.3144, 0.0856, 0.0932], ["O", "4e", 0.343, 0.2241, 0.7708], ["O", "4e", 0.3537, 0.698, 0.2831], ["O", "4e", 0.4016, 0.5797, 0.7308]], "relaxed_in": "r²SCAN+rVV10", "starting_structure": "a calculated one from the Materials Project"}, "ground_state": {"method": "r²SCAN+rVV10", "program": "dft", "energy_above_hull_meV_per_atom": 71, "magnetic_order": "none"}, "notes_on_the_results": {"notes": ["Without the coupling, neither edge is a threefold level that lies clear of the other bands, so no split-off energy is given."]}, "run_times": {"this_property": ["r²SCAN single point, 2 runs (56 atoms): 10 s (16 k-points) and 23 s (72 k-points) on 16 vCPUs (AMD EPYC).", "r²SCAN single point with band energies, 3 runs (56 atoms, 16 k-points): from 15 s (bands at 10 k-points) to 24 s (bands at 58 k-points) on 16 vCPUs, summing to 61 s.", "r²SCAN+SOC single point with band energies (56 atoms, 16 k-points, with a search for the band edges over many further k-points): 40 s on 16 vCPUs (AMD EPYC).", "Together these used 36 vCPU-minutes."]}}